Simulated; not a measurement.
{"material": "amorphous La₀.₆Mg₀.₄O₀.₇₉N₀.₃₄ on GaN", "family": "amorphous insulators on GaN and silicon carbide", "design": {"channel": "GaN", "host": "La", "guest": "Mg", "share": 0.4, "nitrogen": 0.3}, "what": "one periodic stack of amorphous La₀.₆Mg₀.₄O₀.₇₉N₀.₃₄ and GaN(0001), with two interfaces", "formula": "Ga120La33Mg22H18N141O49", "method": "Quenched from the melt with the learned potential PET-MAD, and partly relaxed in r²SCAN with the channel's inner planes held. The barriers use this stack's line-up, HSE06 edges for the channel, and dielectric-dependent PBE0 edges for the vibrating glass. The channel is two mirrored halves, whose backs are capped with hydrogen and face each other across a gap.", "check_against_measurements": {"summary": "Barriers for holes were compared with 18 photoemission values from three groups, mostly of simple oxides on GaN. A change of insulator within one group's values was 0.63 eV off, against 1.03 eV for predicting no change, but among the metal oxides alone it was hardly better than predicting no change. Barriers for electrons failed the same check (1.6 eV off, no better than no change), and oxynitrides, the interface's own dipole and the other properties are unchecked.", "properties": {"barrier for holes": {"bar": "missed, with an error in a change of 0.63 eV, where 0.5 was allowed and predicting no change gives 1.03", "least_change_taken_as_resolved": "0.65 eV"}}, "failed": {"barrier for electrons": "an error in a change of 1.63 eV, against a bar of 0.50 and 1.60 for predicting no change"}}, "known_limit": "Against 12 measured cases on GaN and SiC, ten of this method's conduction edges were within about 0.8 eV, as often high as low. MgO's was about 3 eV too low, and that of an oxide of Al and Ti 1.5 eV too high. So a change in the barrier for electrons between insulators was no better than predicting none.", "caveats": ["By our own rule, a cell is partly crystallised if its cations' strongest Bragg peak is over half a perfect crystal's. Glassy ones have 0.15 to 0.4 of it, and some lie between.", "The hybrid's gaps of these glasses can miss those of real films by about 2 eV either way. Silica's is 9.9 eV against a measured 8.9 (Afanas'ev and Stesmans, 2000), and MgO's barriers on GaN are 2.3 eV for holes and 0.1 for electrons, against a measured 1.2 and 2.8 (Supardan and colleagues, 2019)."], "against_photoemission": "This very pair wasn't compared. In the check's La₂O₃ on GaN, the barrier for holes is 0.97 eV below one group's measured value. Nitrogen moves the valence edge, and this design may miss by another amount.", "quench_ps": 13.8, "partly_crystallised": false, "strongest_bragg_peak_of_the_cations": 0.22, "barriers_ev": {"electrons": 1.296, "holes": -1.458}, "r2scan_gap_at_one_k_point_ev": 0.757, "largest_force_left_ev_angstrom": 0.097, "structure_from_learned_potential": {"lattice_angstrom": [[9.567, 5.524, 0.0], [-9.567, 5.524, 0.0], [0.0, 0.0, 50.557]], "sites_fractional": [["Ga", 0.9781, 0.4805, 0.5548], ["Ga", 0.1624, 0.8288, 0.5474], ["Ga", 0.0001, 0.0088, 0.5484], ["Ga", 0.1785, 0.3386, 0.558], ["Ga", 0.3197, 0.6611, 0.5555], ["Ga", 0.3284, 0.1537, 0.5526], ["Ga", 0.5076, 0.5022, 0.5545], ["Ga", 0.6602, 0.8315, 0.5594], ["Ga", 0.5001, 0.9994, 0.5564], ["Ga", 0.6819, 0.33, 0.5541], ["Ga", 0.8314, 0.6656, 0.5561], ["Ga", 0.8327, 0.1871, 0.555], ["N", 0.1502, 0.6558, 0.5423], ["N", 0.3326, 0.9908, 0.5409], ["N", 0.1694, 0.1699, 0.5411], ["N", 0.3394, 0.5042, 0.5425], ["N", 0.4941, 0.8288, 0.5444], ["N", 0.5031, 0.3266, 0.5438], ["N", 0.671, 0.6748, 0.5432], ["N", 0.8289, 0.0062, 0.5461], ["N", 0.6597, 0.1578, 0.5402], ["N", 0.8301, 0.5062, 0.5402], ["N", 0.9979, 0.8376, 0.5429], ["N", 0.0121, 0.3339, 0.5416], ["Ga", 0.1649, 0.6627, 0.5028], ["Ga", 0.3359, 0.0006, 0.5022], ["Ga", 0.1686, 0.17, 0.5025], ["Ga", 0.3338, 0.5001, 0.504], ["Ga", 0.4994, 0.8327, 0.5048], ["Ga", 0.5019, 0.3335, 0.504], ["Ga", 0.667, 0.668, 0.5042], ["Ga", 0.8294, 0.0005, 0.5039], ["Ga", 0.6654, 0.1656, 0.5026], ["Ga", 0.833, 0.5008, 0.5026], ["Ga", 0.9977, 0.8319, 0.5022], ["Ga", 0.0025, 0.3333, 0.5035], ["N", 0.0, 0.5, 0.4909], ["N", 0.1667, 0.8333, 0.4909], ["N", 0.0, 0.0, 0.4909], ["N", 0.1667, 0.3333, 0.4909], ["N", 0.3333, 0.6667, 0.4909], ["N", 0.3333, 0.1667, 0.4909], ["N", 0.5, 0.5, 0.4909], ["N", 0.6667, 0.8333, 0.4909], ["N", 0.5, 0.0, 0.4909], ["N", 0.6667, 0.3333, 0.4909], ["N", 0.8333, 0.6667, 0.4909], ["N", 0.8333, 0.1667, 0.4909], ["Ga", 0.0, 0.5, 0.4522], ["Ga", 0.1667, 0.8333, 0.4522], ["Ga", 0.0, 0.0, 0.4522], ["Ga", 0.1667, 0.3333, 0.4522], ["Ga", 0.3333, 0.6667, 0.4522], ["Ga", 0.3333, 0.1667, 0.4522], ["Ga", 0.5, 0.5, 0.4522], ["Ga", 0.6667, 0.8333, 0.4522], ["Ga", 0.5, 0.0, 0.4522], ["Ga", 0.6667, 0.3333, 0.4522], ["Ga", 0.8333, 0.6667, 0.4522], ["Ga", 0.8333, 0.1667, 0.4522], ["N", 0.1667, 0.6667, 0.4396], ["N", 0.3333, 1.0, 0.4396], ["N", 0.1667, 0.1667, 0.4396], ["N", 0.3333, 0.5, 0.4396], ["N", 0.5, 0.8333, 0.4396], ["N", 0.5, 0.3333, 0.4396], ["N", 0.6667, 0.6667, 0.4396], ["N", 0.8333, 1.0, 0.4396], ["N", 0.6667, 0.1667, 0.4396], ["N", 0.8333, 0.5, 0.4396], ["N", 0.0, 0.8333, 0.4396], ["N", 1.0, 0.3333, 0.4396], ["Ga", 0.1667, 0.6667, 0.4009], ["Ga", 0.3333, 1.0, 0.4009], ["Ga", 0.1667, 0.1667, 0.4009], ["Ga", 0.3333, 0.5, 0.4009], ["Ga", 0.5, 0.8333, 0.4009], ["Ga", 0.5, 0.3333, 0.4009], ["Ga", 0.6667, 0.6667, 0.4009], ["Ga", 0.8333, 1.0, 0.4009], ["Ga", 0.6667, 0.1667, 0.4009], ["Ga", 0.8333, 0.5, 0.4009], ["Ga", 0.0, 0.8333, 0.4009], ["Ga", 1.0, 0.3333, 0.4009], ["N", 0.0, 0.5, 0.3882], ["N", 0.1667, 0.8333, 0.3882], ["N", 0.0, 0.0, 0.3882], ["N", 0.1667, 0.3333, 0.3882], ["N", 0.3333, 0.6667, 0.3882], ["N", 0.3333, 0.1667, 0.3882], ["N", 0.5, 0.5, 0.3882], ["N", 0.6667, 0.8333, 0.3882], ["N", 0.5, 0.0, 0.3882], ["N", 0.6667, 0.3333, 0.3882], ["N", 0.8333, 0.6667, 0.3882], ["N", 0.8333, 0.1667, 0.3882], ["Ga", 0.0, 0.5, 0.3495], ["Ga", 0.1667, 0.8333, 0.3495], ["Ga", 0.0, 0.0, 0.3495], ["Ga", 0.1667, 0.3333, 0.3495], ["Ga", 0.3333, 0.6667, 0.3495], ["Ga", 0.3333, 0.1667, 0.3495], ["Ga", 0.5, 0.5, 0.3495], ["Ga", 0.6667, 0.8333, 0.3495], ["Ga", 0.5, 0.0, 0.3495], ["Ga", 0.6667, 0.3333, 0.3495], ["Ga", 0.8333, 0.6667, 0.3495], ["Ga", 0.8333, 0.1667, 0.3495], ["N", 0.1667, 0.6667, 0.3368], ["N", 0.3333, 1.0, 0.3368], ["N", 0.1667, 0.1667, 0.3368], ["N", 0.3333, 0.5, 0.3368], ["N", 0.5, 0.8333, 0.3368], ["N", 0.5, 0.3333, 0.3368], ["N", 0.6667, 0.6667, 0.3368], ["N", 0.8333, 1.0, 0.3368], ["N", 0.6667, 0.1667, 0.3368], ["N", 0.8333, 0.5, 0.3368], ["N", 0.0, 0.8333, 0.3368], ["N", 1.0, 0.3333, 0.3368], ["H", 0.3333, 1.0, 0.3166], ["H", 0.1667, 0.1667, 0.3166], ["H", 0.3333, 0.5, 0.3166], ["H", 0.5, 0.8333, 0.3166], ["H", 0.6667, 0.6667, 0.3166], ["H", 0.6667, 0.1667, 0.3166], ["H", 0.8333, 0.5, 0.3166], ["H", 0.0, 0.8333, 0.3166], ["H", 1.0, 0.3333, 0.3166], ["Ga", 0.0064, 0.5042, 0.0021], ["Ga", 0.1692, 0.8347, 0.9985], ["Ga", 0.9972, 0.9963, 0.9988], ["Ga", 0.1687, 0.3339, 0.0013], ["Ga", 0.3284, 0.6662, 0.001], ["Ga", 0.3326, 0.1668, 0.0072], ["Ga", 0.4949, 0.5029, 0.001], ["Ga", 0.6669, 0.8314, 0.007], ["Ga", 0.5102, 0.0036, 0.9954], ["Ga", 0.6634, 0.3393, 0.9993], ["Ga", 0.8365, 0.6658, 0.9975], ["Ga", 0.8402, 0.1721, 0.9989], ["N", 0.1692, 0.6741, 0.0141], ["N", 0.3413, 0.0017, 0.0108], ["N", 0.1628, 0.1617, 0.0134], ["N", 0.3307, 0.5024, 0.0143], ["N", 0.5006, 0.8353, 0.0119], ["N", 0.4972, 0.3366, 0.0134], ["N", 0.6699, 0.6654, 0.0128], ["N", 0.8336, 0.0018, 0.0124], ["N", 0.6697, 0.1708, 0.0104], ["N", 0.8338, 0.5014, 0.0125], ["N", 0.001, 0.8333, 0.0117], ["N", 0.0022, 0.3334, 0.0136], ["Ga", 0.1667, 0.6676, 0.052], ["Ga", 0.3342, 0.9975, 0.0513], ["Ga", 0.1644, 0.166, 0.0524], ["Ga", 0.3327, 0.5004, 0.0521], ["Ga", 0.4982, 0.8337, 0.0517], ["Ga", 0.5017, 0.3352, 0.0524], ["Ga", 0.668, 0.665, 0.0521], ["Ga", 0.8354, 0.0024, 0.052], ["Ga", 0.667, 0.1671, 0.0502], ["Ga", 0.8337, 0.5007, 0.0511], ["Ga", 0.0, 0.8327, 0.0506], ["Ga", 0.0001, 0.3334, 0.0518], ["N", 0.0, 0.5, 0.064], ["N", 0.1667, 0.8333, 0.064], ["N", 0.0, 0.0, 0.064], ["N", 0.1667, 0.3333, 0.064], ["N", 0.3333, 0.6667, 0.064], ["N", 0.3333, 0.1667, 0.064], ["N", 0.5, 0.5, 0.064], ["N", 0.6667, 0.8333, 0.064], ["N", 0.5, 0.0, 0.064], ["N", 0.6667, 0.3333, 0.064], ["N", 0.8333, 0.6667, 0.064], ["N", 0.8333, 0.1667, 0.064], ["Ga", 0.0, 0.5, 0.1027], ["Ga", 0.1667, 0.8333, 0.1027], ["Ga", 0.0, 0.0, 0.1027], ["Ga", 0.1667, 0.3333, 0.1027], ["Ga", 0.3333, 0.6667, 0.1027], ["Ga", 0.3333, 0.1667, 0.1027], ["Ga", 0.5, 0.5, 0.1027], ["Ga", 0.6667, 0.8333, 0.1027], ["Ga", 0.5, 0.0, 0.1027], ["Ga", 0.6667, 0.3333, 0.1027], ["Ga", 0.8333, 0.6667, 0.1027], ["Ga", 0.8333, 0.1667, 0.1027], ["N", 0.1667, 0.6667, 0.1154], ["N", 0.3333, 1.0, 0.1154], ["N", 0.1667, 0.1667, 0.1154], ["N", 0.3333, 0.5, 0.1154], ["N", 0.5, 0.8333, 0.1154], ["N", 0.5, 0.3333, 0.1154], ["N", 0.6667, 0.6667, 0.1154], ["N", 0.8333, 1.0, 0.1154], ["N", 0.6667, 0.1667, 0.1154], ["N", 0.8333, 0.5, 0.1154], ["N", 0.0, 0.8333, 0.1154], ["N", 1.0, 0.3333, 0.1154], ["Ga", 0.1667, 0.6667, 0.1541], ["Ga", 0.3333, 1.0, 0.1541], ["Ga", 0.1667, 0.1667, 0.1541], ["Ga", 0.3333, 0.5, 0.1541], ["Ga", 0.5, 0.8333, 0.1541], ["Ga", 0.5, 0.3333, 0.1541], ["Ga", 0.6667, 0.6667, 0.1541], ["Ga", 0.8333, 1.0, 0.1541], ["Ga", 0.6667, 0.1667, 0.1541], ["Ga", 0.8333, 0.5, 0.1541], ["Ga", 0.0, 0.8333, 0.1541], ["Ga", 1.0, 0.3333, 0.1541], ["N", 0.0, 0.5, 0.1668], ["N", 0.1667, 0.8333, 0.1668], ["N", 0.0, 0.0, 0.1668], ["N", 0.1667, 0.3333, 0.1668], ["N", 0.3333, 0.6667, 0.1668], ["N", 0.3333, 0.1667, 0.1668], ["N", 0.5, 0.5, 0.1668], ["N", 0.6667, 0.8333, 0.1668], ["N", 0.5, 0.0, 0.1668], ["N", 0.6667, 0.3333, 0.1668], ["N", 0.8333, 0.6667, 0.1668], ["N", 0.8333, 0.1667, 0.1668], ["Ga", 0.0, 0.5, 0.2055], ["Ga", 0.1667, 0.8333, 0.2055], ["Ga", 0.0, 0.0, 0.2055], ["Ga", 0.1667, 0.3333, 0.2055], ["Ga", 0.3333, 0.6667, 0.2055], ["Ga", 0.3333, 0.1667, 0.2055], ["Ga", 0.5, 0.5, 0.2055], ["Ga", 0.6667, 0.8333, 0.2055], ["Ga", 0.5, 0.0, 0.2055], ["Ga", 0.6667, 0.3333, 0.2055], ["Ga", 0.8333, 0.6667, 0.2055], ["Ga", 0.8333, 0.1667, 0.2055], ["N", 0.1667, 0.6667, 0.2181], ["N", 0.3333, 1.0, 0.2181], ["N", 0.1667, 0.1667, 0.2181], ["N", 0.3333, 0.5, 0.2181], ["N", 0.5, 0.8333, 0.2181], ["N", 0.5, 0.3333, 0.2181], ["N", 0.6667, 0.6667, 0.2181], ["N", 0.8333, 1.0, 0.2181], ["N", 0.6667, 0.1667, 0.2181], ["N", 0.8333, 0.5, 0.2181], ["N", 0.0, 0.8333, 0.2181], ["N", 1.0, 0.3333, 0.2181], ["H", 0.3333, 1.0, 0.2383], ["H", 0.1667, 0.1667, 0.2383], ["H", 0.3333, 0.5, 0.2383], ["H", 0.5, 0.8333, 0.2383], ["H", 0.6667, 0.6667, 0.2383], ["H", 0.6667, 0.1667, 0.2383], ["H", 0.8333, 0.5, 0.2383], ["H", 0.0, 0.8333, 0.2383], ["H", 1.0, 0.3333, 0.2383], ["N", 0.4343, 0.2693, 0.9134], ["La", 0.6295, 0.5499, 0.9354], ["Mg", 0.2521, 0.3515, 0.7285], ["O", 0.0849, 0.8421, 0.633], ["La", 0.8981, 0.4783, 0.8278], ["O", 0.2521, 0.0471, 0.6693], ["N", 0.3427, 0.4329, 0.7641], ["Mg", 0.2288, 0.5079, 0.7799], ["O", 0.177, 0.7128, 0.6767], ["N", 0.2115, 0.352, 0.5948], ["N", 0.587, 0.7582, 0.9205], ["O", 0.2469, 0.8645, 0.8236], ["O", 0.5131, 0.6639, 0.688], ["La", 0.2697, 0.8091, 0.8705], ["La", 0.4976, 0.6575, 0.7445], ["Mg", 0.0039, 0.844, 0.9466], ["La", 0.148, 0.674, 0.6298], ["O", 0.8989, 0.9373, 0.6788], ["La", 0.8279, 0.6687, 0.7687], ["Mg", 0.3228, 0.5097, 0.684], ["N", 0.0932, 0.8858, 0.909], ["La", 0.5087, 0.7643, 0.8173], ["O", 0.871, 0.6969, 0.8181], ["O", 0.3224, 0.7864, 0.9161], ["O", 0.6203, 0.2748, 0.6928], ["O", 0.0897, 0.776, 0.7702], ["Mg", 0.4561, 0.804, 0.9437], ["La", 0.7476, 0.0142, 0.9281], ["O", 0.746, 0.612, 0.8887], ["O", 0.644, 0.3985, 0.8409], ["La", 0.1913, 0.7109, 0.7324], ["La", 0.5143, 0.9805, 0.7605], ["La", 0.8322, 0.2125, 0.7943], ["O", 0.2753, 0.4793, 0.912], ["Mg", 0.8431, 0.0587, 0.6606], ["O", 0.8715, 0.1832, 0.9623], ["N", 0.8325, 0.336, 0.5803], ["N", 0.0375, 0.9811, 0.8483], ["N", 0.8788, 0.4079, 0.6437], ["La", 0.606, 0.3004, 0.8845], ["La", 0.7121, 0.4486, 0.6185], ["La", 0.3946, 0.5793, 0.6152], ["N", 0.357, 0.3474, 0.6926], ["O", 0.9474, 0.5454, 0.7189], ["O", 0.8228, 0.9693, 0.8892], ["La", 0.3576, 0.0436, 0.6241], ["Mg", 0.7273, 0.23, 0.6667], ["La", 0.0571, 0.8461, 0.6826], ["Mg", 0.4052, 0.6637, 0.8984], ["N", 0.6128, 0.024, 0.8125], ["O", 0.5324, 0.9896, 0.9592], ["N", 0.3539, 0.7223, 0.7772], ["Mg", 0.8528, 0.8705, 0.8253], ["N", 0.7843, 0.2232, 0.9025], ["O", 0.9966, 0.5474, 0.9152], ["Mg", 0.7915, 0.9346, 0.7733], ["Mg", 0.0443, 0.1776, 0.9483], ["Mg", 0.3077, 0.5007, 0.9508], ["O", 0.2882, 0.1114, 0.5876], ["O", 0.2926, 0.174, 0.8029], ["La", 0.996, 0.3094, 0.6149], ["O", 0.9608, 0.0978, 0.6301], ["O", 0.0668, 0.5004, 0.7958], ["O", 0.1919, 0.3239, 0.966], ["Mg", 0.3686, 0.305, 0.5983], ["Mg", 0.9568, 0.6761, 0.8937], ["O", 0.6835, 0.7626, 0.847], ["La", 0.7466, 0.3572, 0.7346], ["Mg", 0.054, 0.813, 0.8367], ["La", 0.6057, 0.5063, 0.6875], ["La", 0.8354, 0.3707, 0.9441], ["O", 0.7436, 0.629, 0.6467], ["N", 0.6525, 0.7354, 0.7824], ["O", 0.3121, 0.6645, 0.9648], ["N", 0.6421, 0.5032, 0.7367], ["O", 0.8726, 0.2034, 0.6876], ["O", 0.9117, 0.8937, 0.7502], ["La", 0.4707, 0.8427, 0.6789], ["La", 0.4425, 0.0932, 0.8249], ["O", 0.7448, 0.3737, 0.7812], ["Mg", 0.278, 0.3054, 0.9104], ["O", 0.1358, 0.1526, 0.7309], ["O", 0.9849, 0.9951, 0.9624], ["O", 0.2637, 0.6466, 0.5905], ["O", 0.5253, 0.4921, 0.5905], ["La", 0.9071, 0.0596, 0.7196], ["N", 0.2064, 0.4642, 0.6494], ["N", 0.0303, 0.639, 0.859], ["O", 0.658, 0.0358, 0.6509], ["O", 0.9266, 0.0432, 0.8009], ["O", 0.5139, 0.0305, 0.5922], ["O", 0.0277, 0.5131, 0.9667], ["O", 0.4825, 0.5319, 0.9662], ["O", 0.1713, 0.8437, 0.962], ["La", 0.7239, 0.0716, 0.8612], ["O", 0.075, 0.1879, 0.9094], ["O", 0.3913, 0.7008, 0.8609], ["O", 0.8368, 0.6761, 0.9609], ["N", 0.4388, 0.8513, 0.7229], ["O", 0.4373, 0.1523, 0.754], ["O", 0.2134, 0.5009, 0.7156], ["La", 0.2255, 0.2362, 0.6532], ["Mg", 0.1527, 0.6689, 0.9427], ["La", 0.1118, 0.177, 0.8282], ["La", 0.0253, 0.3823, 0.8884], ["La", 0.8668, 0.8289, 0.6228], ["Mg", 0.5799, 0.9381, 0.6158], ["O", 0.6538, 0.8302, 0.5967], ["La", 0.3237, 0.0156, 0.9256], ["Mg", 0.0201, 0.0036, 0.8891], ["O", 0.8523, 0.6619, 0.5921], ["Mg", 0.7169, 0.6008, 0.8479], ["Mg", 0.7027, 0.7699, 0.8865], ["O", 0.1879, 0.9206, 0.7211], ["O", 0.6489, 0.3658, 0.964], ["O", 0.3933, 0.8107, 0.6338], ["La", 0.1535, 0.0105, 0.7631], ["La", 0.3788, 0.1508, 0.7073], ["N", 0.4756, 0.0657, 0.8684], ["La", 0.4897, 0.3596, 0.7788], ["La", 0.024, 0.4534, 0.6836], ["N", 0.4426, 0.2826, 0.6335], ["N", 0.9233, 0.2706, 0.8448], ["Mg", 0.1874, 0.7207, 0.7957], ["N", 0.7657, 0.0888, 0.754]]}, "structure_after_r2scan": {"lattice_angstrom": [[9.567, 5.524, 0.0], [-9.567, 5.524, 0.0], [0.0, 0.0, 50.557]], "sites_fractional": [["Ga", 0.9794, 0.4816, 0.5553], ["Ga", 0.1631, 0.8307, 0.5484], ["Ga", 0.0011, 0.0097, 0.5492], ["Ga", 0.1785, 0.339, 0.5587], ["Ga", 0.3171, 0.6604, 0.5558], ["Ga", 0.3306, 0.156, 0.5536], ["Ga", 0.5073, 0.502, 0.5552], ["Ga", 0.6575, 0.8293, 0.5595], ["Ga", 0.5017, 0.0006, 0.5565], ["Ga", 0.6834, 0.3303, 0.5548], ["Ga", 0.831, 0.6655, 0.5563], ["Ga", 0.833, 0.1876, 0.5555], ["N", 0.1502, 0.6578, 0.5418], ["N", 0.3334, 0.9926, 0.5411], ["N", 0.1706, 0.1702, 0.5413], ["N", 0.3395, 0.5048, 0.5427], ["N", 0.4923, 0.8283, 0.5442], ["N", 0.5046, 0.3278, 0.5437], ["N", 0.6703, 0.674, 0.543], ["N", 0.8285, 0.0053, 0.5458], ["N", 0.661, 0.159, 0.5401], ["N", 0.8306, 0.5065, 0.5403], ["N", 0.998, 0.8381, 0.5427], ["N", 0.012, 0.3343, 0.5416], ["Ga", 0.1646, 0.6632, 0.5031], ["Ga", 0.3358, 0.0007, 0.5028], ["Ga", 0.1687, 0.1701, 0.5031], ["Ga", 0.3339, 0.5003, 0.5045], ["Ga", 0.4989, 0.8325, 0.5051], ["Ga", 0.5022, 0.3335, 0.5046], ["Ga", 0.6668, 0.6678, 0.5046], ["Ga", 0.8293, 0.0006, 0.5045], ["Ga", 0.6656, 0.1659, 0.5028], ["Ga", 0.833, 0.5007, 0.503], ["Ga", 0.9977, 0.8321, 0.5027], ["Ga", 0.0027, 0.3335, 0.5038], ["N", 0.0, 0.5, 0.4909], ["N", 0.1667, 0.8333, 0.4909], ["N", 0.0, 0.0, 0.4909], ["N", 0.1667, 0.3333, 0.4909], ["N", 0.3333, 0.6667, 0.4909], ["N", 0.3333, 0.1667, 0.4909], ["N", 0.5, 0.5, 0.4909], ["N", 0.6667, 0.8333, 0.4909], ["N", 0.5, 0.0, 0.4909], ["N", 0.6667, 0.3333, 0.4909], ["N", 0.8333, 0.6667, 0.4909], ["N", 0.8333, 0.1667, 0.4909], ["Ga", 0.0, 0.5, 0.4522], ["Ga", 0.1667, 0.8333, 0.4522], ["Ga", 0.0, 0.0, 0.4522], ["Ga", 0.1667, 0.3333, 0.4522], ["Ga", 0.3333, 0.6667, 0.4522], ["Ga", 0.3333, 0.1667, 0.4522], ["Ga", 0.5, 0.5, 0.4522], ["Ga", 0.6667, 0.8333, 0.4522], ["Ga", 0.5, 0.0, 0.4522], ["Ga", 0.6667, 0.3333, 0.4522], ["Ga", 0.8333, 0.6667, 0.4522], ["Ga", 0.8333, 0.1667, 0.4522], ["N", 0.1667, 0.6667, 0.4396], ["N", 0.3333, 1.0, 0.4396], ["N", 0.1667, 0.1667, 0.4396], ["N", 0.3333, 0.5, 0.4396], ["N", 0.5, 0.8333, 0.4396], ["N", 0.5, 0.3333, 0.4396], ["N", 0.6667, 0.6667, 0.4396], ["N", 0.8333, 1.0, 0.4396], ["N", 0.6667, 0.1667, 0.4396], ["N", 0.8333, 0.5, 0.4396], ["N", 0.0, 0.8333, 0.4396], ["N", 1.0, 0.3333, 0.4396], ["Ga", 0.1667, 0.6667, 0.4009], ["Ga", 0.3333, 1.0, 0.4009], ["Ga", 0.1667, 0.1667, 0.4009], ["Ga", 0.3333, 0.5, 0.4009], ["Ga", 0.5, 0.8333, 0.4009], ["Ga", 0.5, 0.3333, 0.4009], ["Ga", 0.6667, 0.6667, 0.4009], ["Ga", 0.8333, 1.0, 0.4009], ["Ga", 0.6667, 0.1667, 0.4009], ["Ga", 0.8333, 0.5, 0.4009], ["Ga", 0.0, 0.8333, 0.4009], ["Ga", 1.0, 0.3333, 0.4009], ["N", 0.0, 0.5, 0.3882], ["N", 0.1667, 0.8333, 0.3882], ["N", 0.0, 0.0, 0.3882], ["N", 0.1667, 0.3333, 0.3882], ["N", 0.3333, 0.6667, 0.3882], ["N", 0.3333, 0.1667, 0.3882], ["N", 0.5, 0.5, 0.3882], ["N", 0.6667, 0.8333, 0.3882], ["N", 0.5, 0.0, 0.3882], ["N", 0.6667, 0.3333, 0.3882], ["N", 0.8333, 0.6667, 0.3882], ["N", 0.8333, 0.1667, 0.3882], ["Ga", 0.0, 0.5, 0.3495], ["Ga", 0.1667, 0.8333, 0.3495], ["Ga", 0.0, 0.0, 0.3495], ["Ga", 0.1667, 0.3333, 0.3495], ["Ga", 0.3333, 0.6667, 0.3495], ["Ga", 0.3333, 0.1667, 0.3495], ["Ga", 0.5, 0.5, 0.3495], ["Ga", 0.6667, 0.8333, 0.3495], ["Ga", 0.5, 0.0, 0.3495], ["Ga", 0.6667, 0.3333, 0.3495], ["Ga", 0.8333, 0.6667, 0.3495], ["Ga", 0.8333, 0.1667, 0.3495], ["N", 0.1667, 0.6667, 0.3368], ["N", 0.3333, 1.0, 0.3368], ["N", 0.1667, 0.1667, 0.3368], ["N", 0.3333, 0.5, 0.3368], ["N", 0.5, 0.8333, 0.3368], ["N", 0.5, 0.3333, 0.3368], ["N", 0.6667, 0.6667, 0.3368], ["N", 0.8333, 1.0, 0.3368], ["N", 0.6667, 0.1667, 0.3368], ["N", 0.8333, 0.5, 0.3368], ["N", 0.0, 0.8333, 0.3368], ["N", 1.0, 0.3333, 0.3368], ["H", 0.3333, 1.0, 0.3166], ["H", 0.1667, 0.1667, 0.3166], ["H", 0.3333, 0.5, 0.3166], ["H", 0.5, 0.8333, 0.3166], ["H", 0.6667, 0.6667, 0.3166], ["H", 0.6667, 0.1667, 0.3166], ["H", 0.8333, 0.5, 0.3166], ["H", 0.0, 0.8333, 0.3166], ["H", 1.0, 0.3333, 0.3166], ["Ga", 0.0055, 0.503, 0.0016], ["Ga", 0.1686, 0.8324, 0.998], ["Ga", 0.9979, 0.9948, 0.9987], ["Ga", 0.1678, 0.3328, 0.0012], ["Ga", 0.3278, 0.6639, 0.0007], ["Ga", 0.3328, 0.1667, 0.006], ["Ga", 0.4949, 0.5012, 0.0008], ["Ga", 0.6662, 0.8303, 0.0063], ["Ga", 0.5103, 0.0014, 0.9955], ["Ga", 0.6639, 0.3383, 0.9992], ["Ga", 0.8362, 0.665, 0.9972], ["Ga", 0.8403, 0.1704, 0.9987], ["N", 0.169, 0.6723, 0.0141], ["N", 0.341, 0.0013, 0.0107], ["N", 0.1631, 0.1608, 0.0134], ["N", 0.3308, 0.5007, 0.0143], ["N", 0.4996, 0.833, 0.0124], ["N", 0.4975, 0.3354, 0.0134], ["N", 0.6694, 0.6647, 0.0128], ["N", 0.8336, 0.0001, 0.0124], ["N", 0.6701, 0.1696, 0.0107], ["N", 0.8338, 0.5009, 0.0126], ["N", 0.0013, 0.832, 0.0119], ["N", 0.0019, 0.3324, 0.0137], ["Ga", 0.1666, 0.6674, 0.0516], ["Ga", 0.3343, 0.9977, 0.0508], ["Ga", 0.1647, 0.1659, 0.052], ["Ga", 0.3326, 0.5002, 0.0518], ["Ga", 0.4981, 0.8334, 0.0515], ["Ga", 0.5013, 0.3349, 0.052], ["Ga", 0.668, 0.6651, 0.0517], ["Ga", 0.8352, 0.0021, 0.0516], ["Ga", 0.6672, 0.1671, 0.0499], ["Ga", 0.8337, 0.5008, 0.0508], ["Ga", 0.0, 0.8324, 0.0503], ["Ga", 0.0, 0.3334, 0.0515], ["N", 0.0, 0.5, 0.064], ["N", 0.1667, 0.8333, 0.064], ["N", 0.0, 0.0, 0.064], ["N", 0.1667, 0.3333, 0.064], ["N", 0.3333, 0.6667, 0.064], ["N", 0.3333, 0.1667, 0.064], ["N", 0.5, 0.5, 0.064], ["N", 0.6667, 0.8333, 0.064], ["N", 0.5, 0.0, 0.064], ["N", 0.6667, 0.3333, 0.064], ["N", 0.8333, 0.6667, 0.064], ["N", 0.8333, 0.1667, 0.064], ["Ga", 0.0, 0.5, 0.1027], ["Ga", 0.1667, 0.8333, 0.1027], ["Ga", 0.0, 0.0, 0.1027], ["Ga", 0.1667, 0.3333, 0.1027], ["Ga", 0.3333, 0.6667, 0.1027], ["Ga", 0.3333, 0.1667, 0.1027], ["Ga", 0.5, 0.5, 0.1027], ["Ga", 0.6667, 0.8333, 0.1027], ["Ga", 0.5, 0.0, 0.1027], ["Ga", 0.6667, 0.3333, 0.1027], ["Ga", 0.8333, 0.6667, 0.1027], ["Ga", 0.8333, 0.1667, 0.1027], ["N", 0.1667, 0.6667, 0.1154], ["N", 0.3333, 1.0, 0.1154], ["N", 0.1667, 0.1667, 0.1154], ["N", 0.3333, 0.5, 0.1154], ["N", 0.5, 0.8333, 0.1154], ["N", 0.5, 0.3333, 0.1154], ["N", 0.6667, 0.6667, 0.1154], ["N", 0.8333, 1.0, 0.1154], ["N", 0.6667, 0.1667, 0.1154], ["N", 0.8333, 0.5, 0.1154], ["N", 0.0, 0.8333, 0.1154], ["N", 1.0, 0.3333, 0.1154], ["Ga", 0.1667, 0.6667, 0.1541], ["Ga", 0.3333, 1.0, 0.1541], ["Ga", 0.1667, 0.1667, 0.1541], ["Ga", 0.3333, 0.5, 0.1541], ["Ga", 0.5, 0.8333, 0.1541], ["Ga", 0.5, 0.3333, 0.1541], ["Ga", 0.6667, 0.6667, 0.1541], ["Ga", 0.8333, 1.0, 0.1541], ["Ga", 0.6667, 0.1667, 0.1541], ["Ga", 0.8333, 0.5, 0.1541], ["Ga", 0.0, 0.8333, 0.1541], ["Ga", 1.0, 0.3333, 0.1541], ["N", 0.0, 0.5, 0.1668], ["N", 0.1667, 0.8333, 0.1668], ["N", 0.0, 0.0, 0.1668], ["N", 0.1667, 0.3333, 0.1668], ["N", 0.3333, 0.6667, 0.1668], ["N", 0.3333, 0.1667, 0.1668], ["N", 0.5, 0.5, 0.1668], ["N", 0.6667, 0.8333, 0.1668], ["N", 0.5, 0.0, 0.1668], ["N", 0.6667, 0.3333, 0.1668], ["N", 0.8333, 0.6667, 0.1668], ["N", 0.8333, 0.1667, 0.1668], ["Ga", 0.0, 0.5, 0.2055], ["Ga", 0.1667, 0.8333, 0.2055], ["Ga", 0.0, 0.0, 0.2055], ["Ga", 0.1667, 0.3333, 0.2055], ["Ga", 0.3333, 0.6667, 0.2055], ["Ga", 0.3333, 0.1667, 0.2055], ["Ga", 0.5, 0.5, 0.2055], ["Ga", 0.6667, 0.8333, 0.2055], ["Ga", 0.5, 0.0, 0.2055], ["Ga", 0.6667, 0.3333, 0.2055], ["Ga", 0.8333, 0.6667, 0.2055], ["Ga", 0.8333, 0.1667, 0.2055], ["N", 0.1667, 0.6667, 0.2181], ["N", 0.3333, 1.0, 0.2181], ["N", 0.1667, 0.1667, 0.2181], ["N", 0.3333, 0.5, 0.2181], ["N", 0.5, 0.8333, 0.2181], ["N", 0.5, 0.3333, 0.2181], ["N", 0.6667, 0.6667, 0.2181], ["N", 0.8333, 1.0, 0.2181], ["N", 0.6667, 0.1667, 0.2181], ["N", 0.8333, 0.5, 0.2181], ["N", 0.0, 0.8333, 0.2181], ["N", 1.0, 0.3333, 0.2181], ["H", 0.3333, 1.0, 0.2383], ["H", 0.1667, 0.1667, 0.2383], ["H", 0.3333, 0.5, 0.2383], ["H", 0.5, 0.8333, 0.2383], ["H", 0.6667, 0.6667, 0.2383], ["H", 0.6667, 0.1667, 0.2383], ["H", 0.8333, 0.5, 0.2383], ["H", 0.0, 0.8333, 0.2383], ["H", 1.0, 0.3333, 0.2383], ["N", 0.4379, 0.2696, 0.9134], ["La", 0.628, 0.5425, 0.9346], ["Mg", 0.2549, 0.3552, 0.7297], ["O", 0.0913, 0.8512, 0.6312], ["La", 0.9038, 0.4705, 0.8268], ["O", 0.2657, 0.0465, 0.6688], ["N", 0.3504, 0.4377, 0.7653], ["Mg", 0.2304, 0.5171, 0.7764], ["O", 0.1726, 0.7159, 0.6762], ["N", 0.2074, 0.3497, 0.5952], ["N", 0.582, 0.7479, 0.9205], ["O", 0.2477, 0.8589, 0.8243], ["O", 0.5278, 0.6796, 0.6937], ["La", 0.2666, 0.7924, 0.8694], ["La", 0.5097, 0.6526, 0.746], ["Mg", 0.005, 0.8402, 0.9461], ["La", 0.1342, 0.6701, 0.6297], ["O", 0.9132, 0.9534, 0.6719], ["La", 0.8398, 0.6727, 0.7683], ["Mg", 0.3408, 0.5223, 0.6868], ["N", 0.0897, 0.8767, 0.9086], ["La", 0.5109, 0.7582, 0.8169], ["O", 0.8717, 0.6863, 0.8177], ["O", 0.3183, 0.7738, 0.9157], ["O", 0.6423, 0.2967, 0.6938], ["O", 0.0996, 0.7946, 0.77], ["Mg", 0.4531, 0.7982, 0.9433], ["La", 0.7489, 0.0044, 0.9281], ["O", 0.7444, 0.6047, 0.8891], ["O", 0.6432, 0.3898, 0.8412], ["La", 0.1959, 0.7329, 0.7317], ["La", 0.5136, 0.9846, 0.7608], ["La", 0.8318, 0.1983, 0.7935], ["O", 0.2721, 0.47, 0.9121], ["Mg", 0.8313, 0.0616, 0.658], ["O", 0.8737, 0.1792, 0.9626], ["N", 0.8342, 0.337, 0.5803], ["N", 0.0276, 0.97, 0.848], ["N", 0.8943, 0.4267, 0.6437], ["La", 0.6073, 0.2912, 0.884], ["La", 0.7104, 0.4579, 0.6203], ["La", 0.3913, 0.5845, 0.6159], ["N", 0.3683, 0.3556, 0.6955], ["O", 0.9601, 0.5535, 0.7208], ["O", 0.8216, 0.9563, 0.8903], ["La", 0.3634, 0.0436, 0.6252], ["Mg", 0.7337, 0.2417, 0.6669], ["La", 0.0563, 0.8526, 0.6809], ["Mg", 0.4014, 0.6531, 0.8983], ["N", 0.6188, 0.0169, 0.8144], ["O", 0.5369, 0.9813, 0.9602], ["N", 0.3595, 0.734, 0.7735], ["Mg", 0.8466, 0.8569, 0.823], ["N", 0.7873, 0.2147, 0.9032], ["O", 0.9923, 0.5395, 0.9153], ["Mg", 0.7929, 0.9279, 0.7719], ["Mg", 0.0464, 0.1743, 0.9476], ["Mg", 0.3087, 0.4953, 0.9503], ["O", 0.292, 0.1146, 0.5883], ["O", 0.2974, 0.1739, 0.805], ["La", 0.9924, 0.3122, 0.6149], ["O", 0.8938, 0.0776, 0.622], ["O", 0.0743, 0.515, 0.794], ["O", 0.191, 0.3202, 0.9663], ["Mg", 0.3653, 0.3055, 0.6005], ["Mg", 0.9541, 0.6683, 0.8935], ["O", 0.6827, 0.7532, 0.8468], ["La", 0.7603, 0.3628, 0.7355], ["Mg", 0.0513, 0.806, 0.8368], ["La", 0.615, 0.5073, 0.6904], ["La", 0.8334, 0.3611, 0.9433], ["O", 0.7454, 0.6392, 0.6474], ["N", 0.6621, 0.7346, 0.7849], ["O", 0.3112, 0.6582, 0.9649], ["N", 0.6528, 0.5041, 0.739], ["O", 0.8811, 0.2101, 0.6847], ["O", 0.8985, 0.8825, 0.7463], ["La", 0.4575, 0.8381, 0.6779], ["La", 0.4411, 0.0878, 0.826], ["O", 0.7312, 0.3413, 0.7816], ["Mg", 0.2779, 0.2994, 0.9087], ["O", 0.1028, 0.1704, 0.7343], ["O", 0.9895, 0.993, 0.9626], ["O", 0.2465, 0.6358, 0.5898], ["O", 0.5232, 0.4903, 0.5909], ["La", 0.8918, 0.0517, 0.7176], ["N", 0.2269, 0.4773, 0.6518], ["N", 0.0233, 0.6291, 0.8587], ["O", 0.6426, 0.0426, 0.6519], ["O", 0.9401, 0.0337, 0.7981], ["O", 0.522, 0.036, 0.5917], ["O", 0.025, 0.5092, 0.9665], ["O", 0.4825, 0.5262, 0.9661], ["O", 0.1698, 0.8377, 0.962], ["La", 0.7287, 0.0615, 0.8608], ["O", 0.0764, 0.1782, 0.909], ["O", 0.387, 0.6831, 0.8607], ["O", 0.8348, 0.6766, 0.9611], ["N", 0.4321, 0.9237, 0.717], ["O", 0.4183, 0.1458, 0.7553], ["O", 0.2298, 0.5212, 0.7175], ["La", 0.2472, 0.248, 0.6582], ["Mg", 0.1502, 0.6637, 0.9421], ["La", 0.1119, 0.1702, 0.8287], ["La", 0.023, 0.375, 0.8878], ["La", 0.8671, 0.839, 0.6226], ["Mg", 0.589, 0.9452, 0.6157], ["O", 0.6419, 0.8206, 0.596], ["La", 0.3223, 0.0117, 0.9213], ["Mg", 0.017, 0.9927, 0.8884], ["O", 0.8533, 0.6646, 0.5919], ["Mg", 0.7217, 0.5932, 0.8475], ["Mg", 0.698, 0.7591, 0.886], ["O", 0.1692, 0.9347, 0.7202], ["O", 0.6496, 0.3624, 0.9642], ["O", 0.3938, 0.8131, 0.6319], ["La", 0.1459, 0.0258, 0.7626], ["La", 0.3974, 0.1261, 0.7081], ["N", 0.4626, 0.0565, 0.8704], ["La", 0.4945, 0.3556, 0.78], ["La", 0.0374, 0.4601, 0.6847], ["N", 0.4522, 0.29, 0.6349], ["N", 0.9257, 0.2609, 0.8452], ["Mg", 0.1934, 0.7297, 0.7943], ["N", 0.7563, 0.0737, 0.7536]]}, "definitions": "The barrier for holes is the channel's valence edge less the insulator's, and that for electrons is the insulator's conduction edge less the channel's. By our own rule, the glass's valence edge passes over one filled level for every 20 anions, which in oxides usually puts it 0.2 to 0.7 eV under the highest, and with nitrogen can put it further. Its conduction edge passes over up to as many empty levels that are spread over fewer than ten atoms.", "run_times": ["r²SCAN and HSE06 on the channel's crystal (4 atoms): 11 s on 16 vCPUs (Intel Xeon).", "melt, quench and vibrations of the glass with PET-MAD, 6 runs (100 atoms): 1,719 to 1,904 s each on 4 vCPUs (AMD EPYC).", "r²SCAN relaxation of the glass in the DFT code, 6 runs (100 atoms): 181 to 784 s each on 16 vCPUs (AMD EPYC, Intel Xeon).", "levels of the glass in the DFT code, once with HSE06 and twice with dielectric-dependent PBE0, 6 runs (100 atoms): 412 to 674 s each on 16 vCPUs (AMD EPYC, Intel Xeon).", "melt and quench of the insulator on the channel with PET-MAD, 10 runs (293 atoms): 895 to 1,845 s each on 16 vCPUs (AMD EPYC, Intel Xeon).", "r²SCAN relaxation of the stack in the DFT code, 10 runs (383 atoms): 543 to 1,106 s each on 16 vCPUs (AMD EPYC, Intel Xeon)."]}